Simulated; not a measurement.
{"formula": "TaCuSi", "space_group": "Imma", "property": "optical response and colour of a metal", "method": {"name": "r²SCAN", "program": "dft", "known_error": "In our tests on 21 metals, its reflectance near 633 nm missed the measured one by 4 percentage points in the median, but by 19 to 28 in copper, TiN and AuAl₂, and in an earlier test by 38 in VN."}, "notes": ["The spectrum is that of independent particles, without local fields or spin–orbit coupling. The free electrons' damping isn't calculated, but taken as 0.1 eV. The transitions between bands are smeared by 0.1 eV, and their lifetimes, which would smooth peaks and dips, are left out.", "A reflectance is a flat surface's at normal incidence, and the colour is that of its mirror reflection in daylight. They and ε are means over polarisations. The film is free-standing and has that mean ε, and the sunlight is AM1.5G. The sphere is far smaller than the wavelength, and a value for a range is a mean over photon energy.", "r²SCAN puts the filled d bands of Cu too high, so any transitions from them begin too low, in a true metal by some tenths of an eV.", "The lowest plasmon is taken as the first energy at which ε₁ rises through zero with an ε₂ under 2, or under 5 if that zero is sharp. The strongest peak of energy loss can lie far higher. Over 8 eV ε₁ often grazes zero, so the plasmon can be many eV wide, and another zero could have counted. Its energy hasn't been tested against measurement."], "values": {"unscreened_plasma_energy_of_free_electrons_eV": 2.67, "least_unscreened_plasma_energy_over_polarisations_eV": 2.48, "polarisation_of_plasmon_and_onset": "along b", "lowest_plasmon_eV": 20.1, "interband_onset_eV": null, "reflectance_percent": {"450 nm": 50, "550 nm": 52, "633 nm": 52, "650 nm": 53}, "permittivity_at_633_nm": {"ε1": 6.3, "ε2": 23}, "interband_ε2": {"0.5 eV": 69, "0.75 eV": 46, "1 eV": 30, "1.25 eV": 29, "1.5 eV": 27, "2 eV": 22, "3 eV": 16, "5 eV": 10}, "colour_CIELAB": {"L*": 77, "a*": -1, "b*": 2, "C*": 2}, "sunlight_absorbed_by_an_opaque_piece_percent": 45, "daylight_through_a_10_nm_film_percent": 20, "width_of_hyperbolic_range_eV": 0.0, "absorption_of_a_small_sphere_in_water_um2_per_um3": {"400 to 700 nm": 12, "700 to 1350 nm": 4.5}, "mean_interband_ε2_from_800_to_2500_nm": 37}, "structure": {"cell": {"a": 4.787, "b": 4.947, "c": 6.764}, "sites": [["Ta", "4e", 0, 0.25, 0.6292], ["Cu", "4c", 0.25, 0.25, 0.25], ["Si", "4a", 0, 0, 0]], "relaxed_in": "r²SCAN", "starting_structure": "a calculated one from the Alexandria database"}, "ground_state": {"method": "r²SCAN", "program": "dft", "energy_above_hull_meV_per_atom": 33, "magnetic_order": "none"}, "notes_on_the_results": {"notes": ["The free electrons' plasma energy is 2.67 eV (2.6 along a, 2.9 along b and 2.5 along c). The plasmon is given for light polarised along b, where the crystal conducts best. That polarisation's ε₁ first rises through zero at 1.08 eV, but with an ε₂ of 31 that is too damped to count as a plasmon. The lowest zero that is sharp, or has little loss, is the plasmon at 20.10 eV.", "For light polarised along b, the ε₂ of the transitions between bands is already over 1 at 0.3 eV, the lowest energy that is looked at, so no onset is given. A clear window, in which it stays under 1 just above the plasmon, is looked for only where the plasmon lies under 5 eV.", "At 633 nm, depending on the polarisation, it reflects 55% along a, 52% along b and 50% along c, a contrast of 4 points by the unrounded values.", "The absorption of a small sphere of it in water has no strong, clear peak between 0.5 and 5 eV, but rises to 43 μm² per μm³ by 5 eV. The sphere's plasmon needs ε₁ near −3.5 and a small ε₂.", "From 4.07 eV to 4.84 eV, ε₁ is negative for one polarisation and positive for another, and that is the widest of several such stretches. But to count as hyperbolic it has to be larger in size than ε₂ in both, and no such range is 0.05 eV wide. Within that stretch it comes nearest at 4.48 eV, where ε is −0.06 + 12i along a, −0.25 + 11i along b and 0.35 + 13i along c.", "The remaining notes are on the crystal's structure and ground state.", "Another structure of this formula, one from OQMD in space group Pnma, lies 18 meV per atom below the crystal."]}, "run_times": {"this_property": ["r²SCAN single point with independent-particle optics (6 atoms, 9×9×9 k-mesh, 73 bands, k·p interpolation between the k-points): 82 s on 4 vCPUs (Intel Xeon)."]}}